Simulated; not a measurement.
{"formula": "Sc3Ga5O12", "space_group": "Ia-3d", "property": "elastic stiffness", "method": {"name": "r²SCAN, from the stresses under strains of about 1% with the atoms relaxed, at 0 K", "program": "dft", "known_error": "In our tests of r²SCAN on semiconductors and insulators without moments, the bulk modulus was typically 6% from the measured one (167 crystals), and the shear modulus 4%, mostly too high (57)."}, "notes": ["The constants are the independent ones, in Voigt's notation.", "The first three moduli are a polycrystal's, as Hill's means of Reuss's and Voigt's bounds, and they give the sound speeds and the Debye temperature. The hydrostatic bulk modulus is a single crystal's, in the limit of zero pressure. The minimum conductivity is Cahill's estimate of what vibrations alone would carry in the same solid fully disordered, at high temperature, and isn't the crystal's.", "An elastically stable crystal can still have unstable vibrations.", "The remaining notes are on the crystal's structure and ground state.", "The gap in r²SCAN is typically 20 to 30% too narrow, by our tests."], "structure": {"cell": {"a": 11.95}, "sites": [["Sc", "24c", 0.125, 0, 0.25], ["Ga", "16a", 0, 0, 0], ["Ga", "24d", 0.375, 0, 0.25], ["O", "96h", 0.0242, 0.0596, 0.6519]], "relaxed_in": "r²SCAN", "starting_structure": "a calculated one from the Alexandria database"}, "values": {"bulk_modulus_GPa": 181, "shear_modulus_GPa": 86.2, "young_modulus_GPa": 223, "poisson_ratio": 0.3, "elastically_stable": true, "elastic_constants_GPa": {"C11": 281, "C12": 132, "C44": 94.7}, "density_g_per_cm3": 5.26, "hydrostatic_bulk_modulus_GPa": 181, "bulk_modulus_bounds_GPa": [181, 181], "shear_modulus_bounds_GPa": [85.6, 86.8], "universal_anisotropy_index": 0.07, "bulk_over_shear_modulus": 2.11, "young_moduli_along_x_y_z_GPa": [197, 197, 197], "linear_compressibilities_along_x_y_z_per_TPa": [1.84, 1.84, 1.84], "longitudinal_sound_speed_km_per_s": 7.51, "transverse_sound_speed_km_per_s": 4.05, "mean_sound_speed_km_per_s": 4.52, "debye_temperature_K": 611, "minimum_lattice_thermal_conductivity_W_per_m_K": 1.8}, "ground_state": {"method": "r²SCAN", "program": "dft", "energy_above_hull_meV_per_atom": 51, "magnetic_order": "none"}, "run_times": {"this_property": ["r²SCAN relaxation in a fixed cell for the elastic constants, 2 runs (80 atoms, 3×3×3 k-mesh): 75 s (1 step) and 2.9 min (5 steps) on 4 vCPUs (Intel Xeon).", "r²SCAN relaxation in a fixed cell for the elastic constants (80 atoms, 3×3×3 k-mesh, 5 steps): 56 s on 16 vCPUs (AMD EPYC).", "Together these used 32 vCPU-minutes."]}}